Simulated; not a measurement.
{"formula": "K3BiTe3", "space_group": "P2_13", "property": "electric field gradients and quadrupole couplings", "method": {"name": "r²SCAN+rVV10", "program": "dft", "known_error": "In our tests on 74 crystals, 83 quadrupole couplings of various elements lay typically 10% from the measured ones, and within 25% four times in five, though small ones can be far off."}, "notes": ["The gradients are for atoms at rest. Vzz is the tensor's principal value of largest size. A coupling is the size of eQVzz/h, for the isotope's tabulated quadrupole moment Q (Stone, IAEA, INDC(NDS)-0833, 2021, and for Bi arXiv:2503.19488). A site's number counts its element's sites in the structure's order. The gradients are calculated with harder PAW data than usual, which can change the gradients at elements other than Bi by about a tenth.", "Spin–orbit coupling is left out, which can move the gradients at and beside Bi and Te. In our tests it moved some heavy elements' by next to nothing, and Bi's in Bi₂Se₃ by over half.", "The remaining notes are on the crystal's structure and ground state.", "Without spin–orbit coupling, the gap in r²SCAN+rVV10 of a compound of Pb, Bi or Po can be far wider than the real one, as it is in PbTe and Bi₂Te₃.", "With spin–orbit coupling a gap in r²SCAN+rVV10 is usually too narrow, so it needn't be nearer the real one than the gap without."], "caution": "The crystal's structure or ground state is in some doubt; see the notes after the results.", "values": {"sites": {"K1": {"Vzz_1e21_V_per_m2": -0.59, "asymmetry": 0.0, "isotope": "39K", "quadrupole_coupling_size_MHz": 0.866, "highest_NQR_line_MHz": 0.433}, "K2": {"Vzz_1e21_V_per_m2": -0.64, "asymmetry": 0.0, "isotope": "39K", "quadrupole_coupling_size_MHz": 0.936, "highest_NQR_line_MHz": 0.468}, "K3": {"Vzz_1e21_V_per_m2": -0.48, "asymmetry": 0.0, "isotope": "39K", "quadrupole_coupling_size_MHz": 0.695, "highest_NQR_line_MHz": 0.348}, "Bi": {"Vzz_1e21_V_per_m2": -20.2, "asymmetry": 0.0, "Vzz_axis": "along ⟨111⟩", "isotope": "209Bi", "quadrupole_coupling_size_MHz": 206, "highest_NQR_line_MHz": 34.3}, "Te": {"Vzz_1e21_V_per_m2": 52.5, "asymmetry": 0.16}}}, "structure": {"cell": {"a": 10.274}, "sites": [["K", "4a", 0.0737, 0.0737, 0.0737], ["K", "4a", 0.319, 0.319, 0.319], ["K", "4a", 0.8287, 0.8287, 0.8287], ["Bi", "4a", 0.5385, 0.5385, 0.5385], ["Te", "12b", 0.0014, 0.729, 0.1196]], "relaxed_in": "r²SCAN+rVV10", "starting_structure": "a measured one from the Crystallography Open Database"}, "ground_state": {"method": "r²SCAN+rVV10", "program": "dft", "energy_above_hull_meV_per_atom": 0, "magnetic_order": "none"}, "notes_on_the_results": {"notes": ["Among the atoms of Bi, Vzz lies along 4 different directions.", "By Löwdin's projections, Bi's p orbital along the axis of Vzz holds 1.01 electrons, and the two across it 0.86 each on average. These counts move charge from anions to cations, so they compare only between sites with like neighbours, and to about 0.03 electron. In our tests an imbalance of under 0.2 electron followed the gradient poorly.", "The remaining notes are on the crystal's structure and ground state.", "The ground state's band edges weren't searched for again with spin–orbit coupling, so its gap with that may be too wide."]}, "run_times": {"this_property": ["r²SCAN+rVV10 single point with electric field gradients (28 atoms, 54 k-points, 800 eV cutoff): 49 s on 16 vCPUs (AMD EPYC).", "r²SCAN+rVV10 single point (28 atoms, 54 k-points): 30 s on 16 vCPUs (AMD EPYC).", "Together these used 21 vCPU-minutes."]}}